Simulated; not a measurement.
{"formula": "ThSi", "space_group": "Pnma", "property": "relaxed structure and ground state", "method": {"name": "PBE", "program": "dft", "in_general": "The crystal is relaxed with density functional theory in a plane-wave PAW code, using PBE, a GGA functional, with spin. DFT starts from a learned potential's guess (PET-MAD or PET-OMat) where that lies near the starting structure, and from the starting structure too where the guess goes far. A few collinear magnetic orders are tried wherever a moment survives, and the relaxation keeps the starting symmetry unless such an order lowers it. All this is at 0 K, for perfectly ordered crystals, without zero-point energy, spin–orbit coupling, a Hubbard U or long-range dispersion forces."}, "notes": ["Thorium has no stable isotope, so this crystal is radioactive."], "values": {"volume_Å3_per_atom": 24.27, "density_g_per_cm3": 8.9, "formation_energy_eV_per_atom": -0.694, "band_gap_eV": 0.0, "magnetic_order": "none"}, "structure": {"cell": {"a": 7.985, "b": 4.124, "c": 5.896}, "sites": [["Th", "4c", 0.1804, 0.25, 0.1238], ["Si", "4c", 0.0377, 0.25, 0.6266]], "relaxed_in": "PBE", "starting_structure": "a measured one from the Crystallography Open Database", "before_relaxation": {"space_group": "Pnma", "cell": {"a": 7.88, "b": 4.15, "c": 5.89}, "sites": [["Th", "4c", 0.18, 0.25, 0.13], ["Si", "4c", 0.03, 0.25, 0.61]]}}, "measured": ["Measured at an unlisted temperature: a = 7.880 Å, b = 4.150 Å and c = 5.890 Å (Jacobson et al., Journal of the American Chemical Society 78, 4850, 1956; COD 4124657). The relaxed volume is 0.8% larger. In the measured cell, the relaxed fractional coordinates put every atom within 0.12 Å of its measured place. One Si atom's 2 nearest Si in the measured crystal lie at a mean of 2.49 Å, and in the relaxed one the same atoms lie at a mean of 2.62 Å. Either the calculation or the measurement may be at fault, since published coordinates are often much less sure than the cell."], "notes_on_the_results": {"notes": ["Relaxed ThSi: space group Pnma, 8 atoms in the primitive cell, 24.27 Å³ per atom, 8.90 g/cm³", "Neighbours: Th has 7 Si at 3.05 to 3.21 Å and 6 Th (4 at 3.77 and 2 at 3.83 Å). Si has 2 Si at 2.62 Å (104° apart) and 7 Th at 3.05 to 3.21 Å.", "Formation energy: −0.694 eV per atom, from fcc Th (space group Fm-3m) and Si (space group Fd-3m).", "Magnetism: no moments. No lower state came from starting with parallel or opposed spins.", "Band gap (PBE): none, so it is a metal. The density of states at the Fermi level, averaged over about 0.1 eV, is 0.67 per eV per atom."]}, "run_times": {"this_calculation": ["PBE single point, 10 runs (8 atoms): from 7 s (48 k-points, spin-polarised) to 22 s (180 k-points, spin-polarised, light settings) on 4 vCPUs (Intel Xeon), summing to 2.1 min.", "PBE single point, 2 runs (16 atoms, 90 k-points, spin-polarised, light settings): 13 s each on 16 vCPUs (AMD EPYC).", "PBE relaxation (8 atoms, 210 k-points, 6 steps): 18 s on 4 vCPUs (Intel Xeon).", "PBE single point with band energies (8 atoms, 240 k-points, bands at 212 k-points): 19 s on 4 vCPUs (Intel Xeon).", "Together these used 18 vCPU-minutes."]}}